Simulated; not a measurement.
{"formula": "TaC", "space_group": "Fm-3m", "property": "the elastic constants, and the bulk, shear and Young's moduli", "method": {"name": "small strains, starting from the crystal as relaxed in RPBE", "program": "our DFT code", "run_in": "RPBE", "as_run": ["Our DFT code strained the relaxed crystal, in RPBE."], "in_general": "The cell is strained slightly along each independent direction, its atoms are relaxed, and the elastic constants are read from the stresses, in the ground state's own method and magnetic order. The moduli are Hill's means for a dense polycrystal at 0 K. They say how a perfect crystal gives at first, and nothing of when it yields or breaks. Our DFT code, VASP or ABINIT gives the forces and stresses, and our own scripts fit the constants to them. Outside our DFT code they also relax the atoms, and they correct VASP's stress for its cutoff."}, "notes": ["Our DFT code strained the relaxed crystal, in RPBE."], "values": {"bulk_modulus_in_GPa": 314, "shear_modulus_in_GPa": 213, "Young's_modulus_in_GPa": 521}, "structure": {"cell": {"a": 4.495}, "sites": [["Ta", "4a", 0, 0, 0], ["C", "4b", 0.5, 0.5, 0.5]], "relaxed_in": "RPBE", "starting_structure": "a measured one from the Crystallography Open Database"}, "notes_on_the_results": {"notes": ["Elastic constants in GPa (atoms relaxed under strains of about 2%): C₁₁ = 696, C₁₂ = 123, C₄₄ = 174.", "A polycrystal, by Hill's mean: bulk modulus 314 GPa, shear modulus 213 GPa, Young's modulus 521 GPa, Poisson's ratio 0.22."]}, "run_times": {"this_calculation": ["Our DFT code, RPBE relaxation in a fixed cell for the elastic constants, 2 runs (2 atoms, 26×26×26 k-mesh, 1 step): 3 s each on 16 vCPUs (AMD EPYC)."]}}